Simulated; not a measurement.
{"formula": "NaCdVO4", "space_group": "Cmcm", "property": "band gap", "method": {"name": "HSE06, without phonons or spin–orbit coupling, but for the values that name the coupling", "program": "dft"}, "notes": ["Coordinates of k are in the reciprocal axes of the conventional cell."], "caution": "The crystal's structure or ground state is in some doubt; see the notes after the results.", "structure": {"cell": {"a": 5.828, "b": 9.129, "c": 7.034}, "sites": [["Na", "4c", 0, 0.3174, 0.25], ["Cd", "4a", 0, 0, 0], ["V", "4c", 0, 0.6498, 0.25], ["O", "8f", 0, 0.2423, 0.5562], ["O", "8g", 0.242, 0.5373, 0.25]], "relaxed_in": "r²SCAN", "starting_structure": "a calculated one from the Materials Project"}, "values": {"band_gap_eV": 4.7, "gap_type": "direct", "valence_top_at": "zone-boundary point k = (0, 1, 0)", "conduction_bottom_at": "zone-boundary point k = (0, 1, 0)", "least_direct_gap_eV": 4.7, "band_gap_with_spin_orbit_eV": 4.7}, "ground_state": {"method": "r²SCAN", "program": "dft", "energy_above_hull_meV_per_atom": 0, "band_gap_eV": 3.56, "magnetic_order": "none"}, "notes_on_the_results": {"notes": ["Spin–orbit coupling doesn't change the gap in r²SCAN on this structure, and so is taken not to change HSE06's.", "The remaining notes are on the crystal's structure and ground state.", "Learned potentials relaxed some other structures of this formula and put them higher, and DFT didn't calculate them, so one may still be lower."], "on_the_method": {"known_error": "In our tests on 35 oxides of early transition metals to which it gave over 4 eV, HSE06's gap was always wider than the measured one, mostly an edge of absorption, by 1.0 eV on average."}}, "run_times": {"this_property": ["HSE06 single point with band energies (14 atoms, 36 k-points, bands at 3 k-points): 20 s on 16 vCPUs (Intel Xeon).", "r²SCAN+SOC single point with band energies (14 atoms, 48 k-points, with a search for the band edges over many further k-points): 11 s on 16 vCPUs (AMD EPYC).", "Together these used 8.3 vCPU-minutes.", "Of these, the runs added for a study of the band edges with spin–orbit coupling (methods run: r²SCAN+SOC) used 2.9 vCPU-minutes.", "A calculation may also rest on runs that weren't added for it."]}}